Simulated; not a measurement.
{"formula": "Sr3Ag4Sn4", "space_group": "Immm", "property": "Mössbauer parameters", "of": {"nucleus": "119Sn"}, "method": {"name": "r²SCAN", "program": "dft", "known_error": "In our tests its isomer shifts missed 27 measured ones by 0.12 mm/s on average, and its splittings were typically a quarter off, and too large for tin(II)."}, "notes": ["The parameters are for atoms at rest. Velocities are for the γ ray of 23.87 keV. The splitting has the sign of eQVzz, for the excited level's tabulated quadrupole moment Q of −132 mb (Stone, IAEA, INDC(NDS)-0833, 2021). A site's number counts its element's sites in the structure's order.", "The isomer shift is against CaSnO₃ or SnO₂, from the density at the nucleus by a straight line that is fitted to the measured shifts of 27 sites. How well it ranks similar crystals hasn't been tested.", "Spin–orbit coupling is left out, which can move the gradients at and beside Sn. In our tests it moved some heavy elements' by next to nothing, and Bi's in Bi₂Se₃ by over half."], "structure": {"cell": {"a": 4.815, "b": 7.584, "c": 15.869}, "sites": [["Sr", "2a", 0, 0, 0], ["Sr", "4j", 0.5, 0, 0.3694], ["Ag", "8l", 0, 0.3108, 0.3308], ["Sn", "4h", 0, 0.1868, 0.5], ["Sn", "4i", 0, 0, 0.2187]], "relaxed_in": "r²SCAN", "starting_structure": "a calculated one from the Alexandria database"}, "values": {"sites": {"Sn1": {"isomer_shift_mm_per_s": 1.98, "quadrupole_splitting_mm_per_s": 0.37, "Vzz_1e21_V_per_m2": -4.42, "asymmetry": 0.0, "Vzz_axis": "along a"}, "Sn2": {"isomer_shift_mm_per_s": 1.99, "quadrupole_splitting_mm_per_s": -0.62, "Vzz_1e21_V_per_m2": 7.45, "asymmetry": 0.19, "Vzz_axis": "along b"}}, "mean_isomer_shift_mm_per_s": 1.99}, "ground_state": {"method": "r²SCAN", "program": "dft", "energy_above_hull_meV_per_atom": 32, "magnetic_order": "none"}, "notes_on_the_results": {"notes": ["By Löwdin's projections, Sn1's valence shell holds 1.37 s and 3.08 p electrons, of which the p orbital along the axis of Vzz holds 1.09 electrons, and the two across it 0.99 each on average; Sn2's valence shell holds 1.48 s and 3.21 p electrons, of which the p orbital along the axis of Vzz holds 1.01 electrons, and the two across it 1.10 each on average. These counts move charge from anions to cations, so they compare only between sites with like neighbours, and to about 0.03 electron. In our tests an imbalance of under 0.2 electron followed the gradient poorly. In a few test crystals an s electron was worth about +3.6 mm/s of shift, and a p electron −0.4."]}, "run_times": {"this_property": ["r²SCAN single point with electric field gradients (11 atoms, 648 k-points): 17 s on 16 vCPUs (AMD EPYC).", "r²SCAN single point with electric field gradients (11 atoms, 320 k-points): 39 s on 4 vCPUs (AMD EPYC).", "r²SCAN single point (11 atoms, 320 k-points): 33 s on 4 vCPUs (AMD EPYC).", "Together these used 9.3 vCPU-minutes."]}}